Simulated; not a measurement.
{"formula": "BaIrO3", "space_group": "P6_3/mmc", "property": "plasma frequency and Fermi velocity", "method": {"name": "r²SCAN", "program": "The DFT code and BoltzTraP2 26.3.1", "known_error": "In our tests on 28 metals, its plasma frequencies missed the measured ones by 13% in the median and were mostly too high, most of all in the magnets Fe and FeSn, at 1.7 and 2.6 times the measured."}, "notes": ["BoltzTraP2 interpolated the bands from 784 irreducible k-points. The sums over the Fermi surface are at 300 K, without spin–orbit coupling. The plasma frequency is Drude's, unscreened. All electrons are taken to have one mean free path λ, which isn't calculated. Correlations that make electrons heavier are left out."], "caution": "Some of these results are doubtful; see the notes after them.", "structure": {"cell": {"a": 5.766, "c": 5.075}, "sites": [["Ba", "2c", "1/3", "2/3", 0.25], ["Ir", "2a", 0, 0, 0], ["O", "6h", 0.8419, 0.6838, 0.25]], "relaxed_in": "r²SCAN", "starting_structure": "a calculated one from the Open Quantum Materials Database"}, "values": {"plasma_frequency_eV": 2.79, "rms_fermi_velocity_1e5_m_per_s": 3.05, "resistivity_times_mean_free_path_1e-16_ohm_m2": 26.2, "lowest_plasma_frequency_eV": 0.84, "highest_plasma_frequency_eV": 4.69, "resistivity_times_mean_free_path_along_best_axis_1e-16_ohm_m2": 10.8, "resistivity_times_mean_free_path_along_worst_axis_1e-16_ohm_m2": 92.5}, "ground_state": {"method": "r²SCAN", "program": "dft", "energy_above_hull_meV_per_atom": 11, "magnetic_order": "none"}, "notes_on_the_results": {"notes": ["The plasma frequency is 0.84 eV in the ab plane and 4.69 along c, with a root mean square of 2.79. On their own k-mesh, these sums have 0.47 states per eV and atom at the Fermi level.", "The resistivity times λ is 92.5 × 10⁻¹⁶ Ω m² in the ab plane and 10.8 along c, with a harmonic mean of 26.2.", "Its free electrons move almost only along one direction. Such a metal often opens a gap by a Peierls distortion, which needs a larger cell or less symmetry than the relaxation allows.", "The remaining notes are on the crystal's structure and ground state.", "The crystal lies 11 meV per atom above another structure of this formula, one from our own calculations in space group Pnma."]}, "run_times": {"this_property": ["r²SCAN single point with band energies (10 atoms, 392 k-points, bands at 50 k-points): 11 s on 4 vCPUs (AMD EPYC).", "r²SCAN single point with band energies, 6 runs (10 atoms, 392 k-points): from 7 s (bands at 133 k-points) to 13 s (bands at 784 k-points) on 16 vCPUs (AMD EPYC), summing to 57 s.", "BoltzTraP2, band interpolation and Boltzmann transport, 4 runs (10 atoms, 3 bands): from 3 s (50 irreducible k-points) to 9 s (784 irreducible k-points) on 4 vCPUs (AMD EPYC), summing to 19 s.", "Together these used 17 vCPU-minutes."]}}